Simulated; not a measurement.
{"formula": "Ba5As4", "space_group": "Cmce", "property": "refractive index and optical absorption", "method": {"name": "r²SCAN+rVV10 by independent particles, moved to HSE06's gap, without excitons, local fields, phonons or spin–orbit coupling", "program": "dft", "known_error": "In our tests on 54 crystals with direct gaps over 1.2 eV, it missed the refractive index measured below the gap by 3% on average, while Abbe numbers were about a quarter too high, and absorption near the edge was often only half the measured."}, "notes": ["Local fields, which are strong in a molecule or a molecular ion, would lower the index most along its bonds, and can halve the birefringence.", "The onsets share the error of HSE06's gap. In our tests on 150 semiconductors to which it gave 1 to 4 eV, HSE06 missed the measured gap by 0.3 eV on average, and was up to about 1 eV too narrow in ionic ones.", "Coordinates of k are in the reciprocal axes of the conventional cell."], "caution": "The crystal's structure or ground state is in some doubt; see the notes after the results.", "structure": {"cell": {"a": 16.849, "b": 8.544, "c": 8.618}, "sites": [["Ba", "4a", 0, 0, 0], ["Ba", "16g", 0.1469, 0.1689, 0.3357], ["As", "8d", 0.198, 0, 0], ["As", "8f", 0, 0.1051, 0.6042]], "relaxed_in": "r²SCAN+rVV10", "starting_structure": "a guess, made by putting other elements into another crystal's structure, and relaxing or resizing it with learned potentials"}, "values": {"refractive_index_at_long_wavelengths": 2.95, "electronic_permittivity": 8.68, "refractive_index_at_589_nm": 3.63, "refractive_index_at_589_nm_by_polarisation": {"along a": 3.65, "along b": 3.5, "along c": 3.74}, "birefringence_at_long_wavelengths": 0.023, "birefringence_at_589_nm": 0.238, "abbe_number": null, "onset_of_direct_absorption_at_1_per_μm_eV": 1.56, "onset_above_band_gap_eV": 0.41, "onset_of_direct_absorption_at_10_per_μm_eV": 1.99, "direct_absorption_at_589_nm_per_μm": 13, "efficiency_of_an_ideal_solar_cell_0.5_μm_thick_by_direct_absorption_percent": 21.1}, "ground_state": {"method": "r²SCAN+rVV10", "program": "dft", "energy_above_hull_meV_per_atom": 0, "magnetic_order": "none"}, "notes_on_the_results": {"notes": ["Every transition is moved up by 0.38 eV, which makes the least direct gap 1.50 eV, as in HSE06. The band gap in HSE06 is 1.15 eV, and without phonons nothing is absorbed between the two.", "The transition across r²SCAN+rVV10's least direct gap, at a point near k = (0, 0.39, 0), is forbidden or nearly so: its Kane energy 2|p|²/m is under 0.01 eV. The first transition at that point whose mean Kane energy is 1 eV or more lies 0.99 eV higher.", "The polarisations' onsets lie close together: their spread, from where one reaches 1 per μm to where all do, is 0.04 eV.", "Up to 9 eV, the mean ε₂, smoothed by 0.1 eV, has peaks of 9.0 at 2.9 eV, 11 at 3.7 eV, 10 at 4.4 eV and 8.2 at 5.5 eV.", "Light of 589 nm lies above the direct gap, so the index there is the real part of a complex one, which we haven't tested and which can change fast with the wavelength. The mean index doesn't rise from 656 nm to 486, where it is 3.44 and 3.39, so it has no Abbe number.", "Sunlight (AM1.5G) offers 42.7 mA/cm² above the band gap of 1.15 eV, of which a film 500 nm thick on a mirror, with no reflection at its front, absorbs 27.3 by direct transitions. With only the radiative loss of a perfect absorber with that gap, a film's efficiency would be 21.1%. With so indirect a gap a real film also absorbs with a phonon's help, as silicon does, and could be far more efficient.", "The remaining notes are on the crystal's structure and ground state.", "The crystal's relaxation began in space group Pnma with 36 atoms in the primitive cell, and ended within 0.03 Å of the higher symmetry of space group Cmce.", "At its size, the gap in r²SCAN+rVV10 is typically 20 to 40% too narrow, by our tests, and can be under half the real one."]}, "run_times": {"this_property": ["HSE06 single point with band energies (18 atoms, 36 k-points, bands at 8 k-points): 76 s on 32 vCPUs (Intel Xeon).", "r²SCAN+rVV10 single point with independent-particle optics (18 atoms, 72 k-points, 36-point k-mesh for the optics, 266 bands, k·p interpolation between the k-points): 26 s on 16 vCPUs (AMD EPYC).", "r²SCAN+rVV10 single point with independent-particle optics (18 atoms, 72 k-points, 1 k-point for the optics, 80 empty bands): 19 s on 16 vCPUs (AMD EPYC).", "Together these used 53 vCPU-minutes."]}}